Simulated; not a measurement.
{"formula": "K3PrEr2Se6", "space_group": "C2/m", "property": "orbital make-up of the electronic states", "method": {"name": "r²SCAN+rVV10, with Löwdin's projections of the states", "program": "our DFT code", "known_error": "In our tests on 61 crystals, our DFT code and VASP agreed within 0.05 eV on a centre and 1 point on a share nine times in ten, but another choice of orbitals often changes a share by 10 to 60% of itself, and typically moves a centre by 0.1 eV, or by 0.3 for an early metal's d and 0.7 for a metal's p."}, "notes": ["Our DFT code projects the states on free atoms' orbitals, made orthogonal by Löwdin's method, and our own script averages over energy, so counts and shares are approximate.", "A shell's centre is the mean energy of the middle 80% of its filled states, over all its element's atoms, and its marks are the means around their 10% and 90% points. Its count includes its share of the bonds, so a formally empty shell has one too.", "Energies are from the valence-band top, and states are counted down to −17 eV. A shell may have gaps between its marks, so its centre is a mean and needn't be a level. Weight in a distant band can pull a mark far out, and the centre too.", "The shares of the highest filled and the lowest empty state are means over any states that are degenerate with them. Those within 0.3 eV can differ, since a flatter band nearby can outweigh that state.", "The rest of the states lies in shells that aren't named, such as most elements' outer s, or in no orbital, as between the atoms. Most metals' empty p shells aren't projected on, so their neighbours' counts and shares take in part of that weight.", "The d shells of Pr and Er are wide enough to take in part of the neighbours' states, so their weight in the filled states can be too high.", "These states are calculated without spin–orbit coupling, which would split Se 4p.", "The remaining notes are on the crystal's structure and ground state.", "Pr and Er are calculated as trivalent, with their 4f electrons held in the core, so those moments and levels are left out. Their PAW files are pslibrary's, regenerated with an added f projector that was set by agreement with VASP.", "The gap in r²SCAN+rVV10 is usually too narrow, but the 4f levels that are left out, above all Pr's and Tb's, can really lie inside a wide gap, and make the real one narrower still."], "values": {"filled_shells": {"K 3p": {"electrons_per_atom": 6.0, "centre_eV": -13.13, "lower_mark_eV": -13.3, "upper_mark_eV": -12.9}, "Pr 5d": {"electrons_per_atom": 1.8, "centre_eV": null, "lower_mark_eV": null, "upper_mark_eV": -1.2}, "Er 5d": {"electrons_per_atom": 1.8, "centre_eV": null, "lower_mark_eV": null, "upper_mark_eV": -1.2}, "Se 4p": {"electrons_per_atom": 4.9, "centre_eV": -1.53, "lower_mark_eV": -2.7, "upper_mark_eV": -0.6}}, "shares_within_0.3_eV_of_the_valence_band_top_percent": {"Se 4p": 95, "Er 5d": 2, "Pr 5d": 1, "the rest": 2}, "shares_within_0.3_eV_of_the_conduction_band_bottom_percent": {"Er 5d": 42, "Pr 5d": 35, "Se 4p": 8, "the rest": 15}, "shares_of_the_highest_filled_state_percent": {"Se 4p": 99, "the rest": 1}, "shares_of_the_lowest_empty_state_percent": {"Er 5d": 43, "Pr 5d": 34, "Se 4p": 7, "the rest": 16}}, "structure": {"cell": {"a": 7.28, "b": 12.612, "c": 7.941, "beta": 107.83}, "sites": [["K", "2a", 0, 0, 0], ["K", "4g", 0, 0.3361, 0], ["Pr", "2d", 0, 0.5, 0.5], ["Er", "4h", 0, 0.167, 0.5], ["Se", "4i", 0.2236, 0, 0.7083], ["Se", "8j", 0.2427, 0.3271, 0.7092]], "relaxed_in": "r²SCAN+rVV10", "starting_structure": "a calculated one from the Alexandria database"}, "ground_state": {"method": "r²SCAN+rVV10", "program": "our DFT code", "energy_above_hull_meV_per_atom": 6, "magnetic_order_without_4f_moments": "none"}, "notes_on_the_results": {"notes": ["Part of Pr 5d lies far down, among the s bands, which pull its lower mark down to −10.0 eV, and can pull its centre too, which comes out at −2.53 eV, so neither is given as a value.", "Part of Er 5d lies far down, among the s bands, which pull its lower mark down to −11.0 eV, and can pull its centre too, which comes out at −2.72 eV, so neither is given as a value.", "The highest energy at which K 3p holds most of the states is −13.01 eV, and the next band begins 0.80 eV above that."]}, "run_times": {"this_property": ["Our DFT code, r²SCAN+rVV10 single point with density of states (12 atoms, 4×4×4 k-mesh, 648-point k-mesh for the density of states): 68 s on 16 vCPUs (Intel Xeon)."]}}